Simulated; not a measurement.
{"formula": "CsNp(SO4)2", "space_group": "P2_1/c", "property": "effective masses", "method": {"name": "r²SCAN without spin–orbit coupling or phonons, as the bare bands' conductivity masses, averaged over each edge's carriers at 300 K", "program": "The DFT code and BoltzTraP2 26.3.1"}, "notes": ["A carrier's mass is the harmonic mean over directions.", "The distance to the next band is the least at one k-point, among the states within 0.1 eV of the edge.", "A density-of-states mass is that of one band with both spins which would hold as many carriers.", "The moments are held in their order, which a real crystal may have lost at 300 K. Another order, even of nearly the same energy, can halve or double a heavy mass.", "Values are capped at 50 mₑ. A heavier mass is only rough, and the interpolation's noise can make it far too light.", "In reality an actinide's 5f bands are much changed by spin–orbit coupling and by correlation, which are left out, so the figures for any edge that is made of them are only a rough guide.", "The remaining notes are on the crystal's structure and ground state.", "A partly filled 5f shell has several states in r²SCAN, and a calculation can end in one that is up to 0.1 eV per atom above the lowest, with another gap and another ranking of the magnetic orders.", "The ground state's moments on neptunium are the spins alone, without the orbital moments that spin–orbit coupling brings. The real moments on neptunium, and their order, may be quite different, or they may vanish.", "r²SCAN puts the filled 5f levels of neptunium too high and the empty ones too low, so the real gap may be much wider than r²SCAN's, as it was by 1.5 to 2 eV in our tests of three dioxides.", "With spin–orbit coupling a gap in r²SCAN is usually too narrow, so it needn't be nearer the real one than the gap without.", "r²SCAN can choose the wrong magnetic order, or give one to a crystal that really has none."], "caution": "Some of these results are doubtful; see the notes after them.", "values": {"electron_mass_mₑ": "over 50", "electron_masses_by_direction_mₑ": {"at 8° from the normal to the ab plane": "over 50", "at 8° from a": "over 50", "along b": "over 50"}, "electron_density_of_states_mass_mₑ": 20, "effective_density_of_conduction_states_at_300_K_per_cm3": 2.2e+21, "conduction_bottom_at": "Γ", "distance_to_the_next_conduction_band_of_its_spin_eV": 0.0, "distance_to_the_conduction_bottom_of_the_other_spin_eV": 0.82, "hole_mass_mₑ": "over 50", "hole_masses_by_direction_mₑ": {"at 26° from the normal to the bc plane": 21, "at 7° from [10−1]": "over 50", "along b": "over 50"}, "hole_density_of_states_mass_mₑ": 20, "effective_density_of_valence_states_at_300_K_per_cm3": 2.3e+21, "valence_top_at": "Γ", "distance_to_the_next_valence_band_of_its_spin_eV": 0.0, "distance_to_the_valence_top_of_the_other_spin_eV": 2.94}, "structure": {"cell": {"a": 5.434, "b": 14.616, "c": 10.694, "beta": 119.29}, "sites": [["Cs", "4e", 0.1702, 0.2591, 0.4232], ["Np", "4e", 0.4232, 0.0005, 0.7321], ["S", "4e", 0.1511, 0.5792, 0.4089], ["S", "4e", 0.187, 0.5964, 0.9225], ["O", "4e", 0.1017, 0.1354, 0.6532], ["O", "4e", 0.1617, 0.0051, 0.4315], ["O", "4e", 0.1548, 0.0977, 0.1563], ["O", "4e", 0.2014, 0.0186, 0.8911], ["O", "4e", 0.2738, 0.6325, 0.3343], ["O", "4e", 0.2883, 0.6039, 0.5626], ["O", "4e", 0.339, 0.6326, 0.0707], ["O", "4e", 0.3414, 0.6184, 0.8451]], "relaxed_in": "r²SCAN", "starting_structure": "a measured one from the Crystallography Open Database"}, "ground_state": {"method": "r²SCAN", "program": "dft", "energy_above_hull_meV_per_atom": 0, "magnetic_order": "ferromagnetic", "kind_of_order_is_decided_in_this_method": false}, "notes_on_the_results": {"notes": ["Electrons, whose edge lies at Γ: 80 mₑ at 8° from the normal to the ab plane, 100 at 8° from a and 3100 along b, with a harmonic mean of 130. Their density-of-states mass, that of one band with both spins which would hold as many carriers as all their valleys do, is 20.0 mₑ. At the edge's own wavevector, the next band of its spin lies 0.01 eV higher. Among the states within 0.1 eV of the edge, that vertical distance falls to zero. The other spin's edge lies about 0.82 eV higher.", "Holes, whose edge lies at Γ: 20.6 mₑ at 26° from the normal to the bc plane, 390 at 7° from [10−1] and 5300 along b, with a harmonic mean of 58. Their density-of-states mass, that of one band with both spins which would hold as many carriers as all their valleys do, is 20.3 mₑ. Two bands of one spin meet at the edge, to within 5 meV. The other spin's edge lies about 2.94 eV lower.", "The gap of these bands, 2.08 eV, is well under HSE06's, 4.10, so their edges may be other states than the real ones, or have other shapes.", "The interpolation failed our checks on a uniform k-mesh of 72 points, so these masses are from one of 528, with any finer points near the band edges.", "The remaining notes are on the crystal's structure and ground state.", "The magnetic order is undecided, since the lowest states are too close to rank with confidence.", "The ground state's band edges weren't searched for again with spin–orbit coupling, so its gap with that may be too wide."], "on_the_method": {"known_error": "We have no test on magnets or on bands as narrow as its electrons' and holes', whose masses depend strongly on the functional, and whose real carriers often hop as small polarons."}}, "run_times": {"this_property": ["r²SCAN single point with band energies, 18 runs (48 atoms, 56 k-points, spin-polarised): from 2.8 min (bands at 1 k-point) to 12 min (bands at 359 k-points) on 16 vCPUs (AMD EPYC), summing to 2.4 h.", "BoltzTraP2, band interpolation and Boltzmann transport, 3 runs (48 atoms, 28 bands): from 7 s (58 irreducible k-points) to 33 s (1,079 irreducible k-points) on 4 vCPUs (AMD EPYC), summing to 49 s.", "Together these used 38 vCPU-hours."]}}